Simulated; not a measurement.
{"formula": "Mn7Co", "space_group": "Im-3m", "property": "vacancy", "of": {"defect": "Co vacancy", "charge": 0}, "method": {"name": "r²SCAN supercell, relaxed in a fixed cell", "program": "dft", "known_error": "In 25 pure metals the vacancy's energy was 0.3 eV from the measured one on average and up to 1.1 eV off; no alloy or metallic compound was checked, and of magnetic compounds only two oxides, whose O vacancies were 0.3 and 0.9 eV too high."}, "notes": ["It is in a ferrimagnetic supercell of 64 atoms that repeats every 10.5 Å.", "In the compound the chemical potential of Co is at most its element's, and wherever it is lower, the vacancy costs less by as much.", "The remaining notes are on the crystal's structure and ground state.", "r²SCAN puts the magnetic metals Cr, Fe and Co too low in energy beside many of their compounds, so one that has been made can seem unstable, most of all where that element is among its competing phases.", "A non-collinear magnetic order, of which none was calculated, may be lower.", "r²SCAN can give a metal moments that are too large, or that the real one lacks, and can choose the wrong order.", "r²SCAN's large moments on Mn made several metals' volumes over 5% too large in our tests."], "caution": "The crystal's structure or ground state is in some doubt; see the notes after the results.", "values": {"formation_energy_with_its_atom_put_in_its_element_eV": 1.38, "the_same_with_no_atom_moved_eV": 1.49, "element_as": "ferromagnetic fcc Co (space group Fm-3m, lower in r²SCAN than its usual form)", "change_of_net_moment_muB": -0.3}, "structure": {"cell": {"a": 6.062}, "sites": [["Mn", "6b", 0, 0.5, 0.5], ["Mn", "8c", 0.25, 0.25, 0.25], ["Co", "2a", 0, 0, 0]], "relaxed_in": "r²SCAN", "starting_structure": "a calculated one from the Alexandria database"}, "ground_state": {"method": "r²SCAN", "program": "dft", "energy_above_hull_meV_per_atom": 66, "magnetic_order": "ferrimagnetic"}, "notes_on_the_results": {"notes": ["Relaxing moves the nearest atoms: 14 Mn by between 0.05 Å inwards and 0.07 Å outwards.", "A learned potential (PET-OMat) gave DFT its first guess. It also pushed the atoms around this vacancy to look for other minima, and the lowest that it reached in that way led DFT to the form that counts. Such a search can miss a still lower one.", "The remaining notes are on the crystal's structure and ground state.", "The crystal's relaxation moved far from the starting structure.", "The crystal's relaxation began in space group Fm-3m with 8 atoms in the primitive cell, and didn't keep that symmetry."]}, "run_times": {"this_property": ["The learned potential PET-OMat, relaxations of a supercell with a vacancy (63 atoms, 1 defect position): 86 s on 16 vCPUs (AMD EPYC).", "r²SCAN relaxation in a fixed cell, 2 runs (3×3×3 k-mesh, spin-polarised): 3.4 min (64 atoms, 4 steps) and 24 min (63 atoms, 24 steps) on 16 vCPUs (AMD EPYC).", "r²SCAN single point, 2 runs (8 atoms, spin-polarised): 9 s (6×6×6 k-mesh) and 26 s (12×12×12 k-mesh) on 4 vCPUs (Intel Xeon).", "r²SCAN single point (63 atoms, 3×3×3 k-mesh, spin-polarised): 21 s on 16 vCPUs (AMD EPYC).", "r²SCAN single point (63 atoms, 6×6×6 k-mesh, spin-polarised): 15 min on 32 vCPUs (Intel Xeon).", "Together these used 16 vCPU-hours.", "Its runs, timed or not, include those on the perfect crystal, but not any shared ones behind its element's energy."]}}